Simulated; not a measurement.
{"subject": "Ge with V on 0.781% of the Ge sites (3.4×10²⁰ cm⁻³)", "series": ["Dopants on 0.781% of the Ge sites of Ge (3.4×10²⁰ cm⁻³)", "V in Ge"], "host": {"name": "Ge", "space_group": "Fd-3m", "conventional_vectors_ang": {"a": [5.676, 0.0, 0.0], "b": [0.0, 5.676, 0.0], "c": [0.0, 0.0, 5.676]}, "about": "Its lattice was relaxed beforehand in our DFT code, with r²SCAN. Its conduction edge is taken at L, whose valleys hold nearly all of its electrons, though at this lattice most of these methods put the valley at Γ a little lower.", "conduction_edge_at": "L", "valence_edge_at": "Γ"}, "cell": {"about": "One neutral dopant in a periodic cell with the undoped lattice, so the dopants form an ordered array, all of them substitutional, with no pairs, clusters or compensating defects. It doesn't show whether so much can be dissolved, or how much of it would be active in a real sample. In particular, one neutral dopant can't form a negative DX centre by taking another's electron.", "formula": "Ge127V", "nearest_dopants_apart_ang": 16.1, "vectors_ang": [[0.0, 11.353, 11.353], [11.353, 0.0, 11.353], [11.353, 11.353, 0.0]]}, "structure": {"method": "r²SCAN in VASP 6.6.1 (our patched build), on a k-mesh of 3×3×3, through Γ, with our own optimiser. PBEsol first relaxed 6 starts with no symmetry in a cell of 64 atoms: the dopant on its site, with its neighbours moved out or in, with a bond broken in either of two ways, and shaken. r²SCAN then relaxed the lowest few there, each with the symmetry that it nearly had, and the best once more with no symmetry and a bond stretched. The lowest, and up to three others that might be lower at this concentration, were then relaxed in this cell. A form with less symmetry is taken only if it's lower by about 0.03 eV. In r²SCAN, a dopant whose valence differs from the replaced atom's began with a moment, and unless one is given lost it, or was lower without it. A hybrid's own relaxation, which wasn't run, might trap a carrier that this leaves free.", "site": "Ge site, beside 4 Ge", "point_group": "-43m", "keeps_the_site's_symmetry": true, "dopant's_move_ang": 0.0, "bonds_ang": ["Ge 2.463", "Ge 2.463", "Ge 2.463", "Ge 2.463"], "moment_bohr_magnetons": 2.38, "the_replaced_atom's_bonds_ang": ["Ge 2.458", "Ge 2.458", "Ge 2.458", "Ge 2.458"], "atoms_near_the_dopant_ang": ["V 0.000 0.000 0.000", "Ge -1.422 1.422 1.422", "Ge 1.422 -1.422 1.422", "Ge -1.422 -1.422 -1.422", "Ge 1.422 1.422 -1.422", "Ge 2.840 2.840 -0.018", "Ge 0.018 2.840 -2.840", "Ge -0.018 2.840 2.840", "Ge -2.840 2.840 0.018", "Ge -2.840 -2.840 -0.018", "Ge 2.840 -0.018 2.840", "Ge 0.018 -2.840 2.840", "Ge -2.840 -0.018 -2.840", "Ge -2.840 0.018 2.840", "Ge -0.018 -2.840 -2.840", "Ge 2.840 0.018 -2.840", "Ge 2.840 -2.840 0.018"]}, "lattice_strain": {"method": "r²SCAN in VASP 6.6.1 (our patched build): the doped cell's stress, less the undoped cell's and corrected for the plane waves' cutoff and the forces left on its atoms, over the host's stiffness. This is the strain that would free the cell, to first order, averaged over the dopant's orientations. It includes the free carriers' own effect. The bands below are at the undoped lattice, and the gap's further change is the undoped host's under this strain, in r²SCAN.", "known_error": "Against measured lattices, for 17 dopants in Si, Ge, diamond, GaAs, GaSb and two oxides, the median error in the strain over the dopants' density was 0.25 Å³, or 9%, with every sign right, which passed our check. In those oxides, Nb's in SrTiO₃ was 1% too large, and Sn's in In₂O₃ 37% too small. It has no layered host.", "mean_linear_strain_percent": 0.047, "linear_strain_over_the_dopants'_density_ang3": 1.37, "gap's_further_change_eV": -0.005}, "bands": {"method": "Each method is a self-consistent run in VASP 6.6.1 (our patched build) on the structure above, with a Gaussian smearing of 0.08 eV and no spin–orbit coupling. Our own script unfolds its orbitals by projecting them on the host's Bloch states. A doped cell's band edge is where most of the weight of the host's edge state has gone, so the dopant's own states may lie in the gap beyond it. Where the dopant splits degenerate states, an edge or valley is the mean of those that fold onto one k-point of the cell. Changes are from the same cell with no dopant, and an edge's own shift is against the mean potential at the cores of the host's atoms beyond the dopant's neighbours. A share on an atom is that of the weight within all the atoms' spheres. Carriers count as free where over half of their orbital (or 35%, if that gives a whole number of them) lies on the host's few states nearest the edge, or nearly all on its nearest dozen, and the edge itself holds some. Two filled orbitals that share one such state evenly count as one. The plane waves reach 330 eV, with the PAW files Ge_GW and V_sv. The undoped host's Fermi surface for that many carriers comes from fine k-meshes of its primitive cell, in the same method, at 0 K, and gives the rigid bands' values. The unfolded band's shift and slope at 4 pairs of k-points then give the values with the dopant, and those with the same carriers in a uniform background in its place. Those points lie away from the array's Bragg planes, on HSE06's surface for the nearest of 0.5, 1, 2 or 3 carriers in the cell. An ordered array also slows an orbital just by mixing in the host's states that it folds nearby, as a random alloy wouldn't. So the slope is divided by that which the same mixture of up to 14 of the nearest would have in the rigid bands. The Fermi level and the edges keep the array's repulsion between those states, except among nearly level ones, whose mean is taken. The optical mass is ne²/ε₀ωp², with ωp unscreened, so a measured plasma edge lies lower by about √ε∞. It has no enhancement by phonons. None of these functionals has the carriers' dynamical screening, which narrows a real doped crystal's gap, and only the hybrid has part of their exchange. The absorption edge is the lowest vertical transition that the carriers don't block, whether or not it's allowed, with no excitons or band tails. The band that holds no carriers is taken to shift as its edge does. The array folds host states near the valence edge onto each other, and the dopant's self-consistent potential mixes them. The scattering potential is the root-mean-square matrix element between those that first become nearly level, about 0.28 eV from the edge and 0.48 Å⁻¹ apart, times the cell's volume. Where a second band is nearly level at the same wavevector, the mean includes the element with it too, which may be zero by symmetry. In the Born approximation the rate of scattering between them goes as its square. It isn't a mobility, and says nothing of scattering between other states. It's left out where the dopant mixes them strongly with further levels. Levels are from the doped cell's valence edge, and their ranges are over the k-points that were run. The dopant's own are the states with over a quarter of their weight on it, within the energies that were looked at.", "known_error": "The masses missed our check against measured plasma energies: for 10 pairs of host and dopant, HSE06's median error was 32%, and the meta-GGAs' 19 to 34%. In HSE06, Mo in In₂O₃ got no mass, and counts as a miss. P in Ge was within 1%, Sn in In₂O₃ about 10% too light, C in GaAs 45% too heavy, and Nb in SrTiO₃ 65% too light. Two labs' masses for Al in ZnO themselves differ by a factor of 1.8. The rise of the absorption edge, or of the Fermi level over the valence edge, missed our check: for 10 donors in oxides and GaN, HSE06's was always above the measured one, by a median of 0.24 eV, or 82%, and the meta-GGAs' by 0.23 to 0.29 eV. It had the right order in 39 of the 41 pairs of one lab's samples that differ by over 0.05 eV. The gap's narrowing by carriers missed our check: for Si in β-Ga₂O₃ and Zn in GaAs, HSE06 gave only about 12% of that inferred from measurements, and the meta-GGAs about 5%. In our tests on F in ZnO and Al in Si, a cutoff of 620 eV with finer grids moved the meta-GGAs' change of gap, Fermi level and mass by at most 1%. For Al in 54 atoms of Si, a finer k-mesh moved HSE06's by 3%, 1% and under 1%. The array's shape matters. For 147 dopants in two shapes of cell, scaled to one concentration, r²SCAN's change of gap differed by a median of 0.012 eV (28% of it), and for one in ten by over 0.04 eV, or more than its own size. Between two shapes of cell, for 120 donors and acceptors in r²SCAN, the dopant's effect on the Fermi level differed by a median of 0.006 eV (2% of its depth), and for one in ten by over 0.04 eV (9%). Its effect on the mass differed by under 4% of the mass for nine in ten. ", "r²SCAN, a meta-GGA": {"k_mesh": "5×5×5, through Γ", "spin": "It was started with a moment, and the array's moments are all parallel. An edge's level is the two spins' mean.", "outcome": "Each dopant gives 1 free hole to the host's valence band, or 3.4×10²⁰ cm⁻³.", "moment_bohr_magnetons": {"cell": 2.2, "in_the_dopant's_sphere": 2.01, "in_its_neighbours'": -0.15}, "undoped_gap_eV": 0.448, "gap_change_eV": 0.09, "conduction_edge": {"shift_eV": 0.044, "weight_kept_percent": 93, "on_the_dopant_percent": 0.2, "split_in_the_minority_spin_between": [{"shift_eV": 0.033, "weight_percent": 72}, {"shift_eV": 0.126, "weight_percent": 16}], "minority_spin_over_majority_eV": 0.003}, "valence_edge": {"shift_eV": -0.046, "weight_kept_percent": 91, "on_the_dopant_percent": 4.9, "minority_spin_over_majority_eV": 0.056}, "next_valleys": [{"band": "conduction", "at": "Γ", "from_the_edge_when_undoped_eV": -0.062, "change_eV": 0.004}, {"band": "conduction", "at": "0.81 of the way from Γ to X", "from_the_edge_when_undoped_eV": 0.346, "change_eV": null}], "free_holes": {"with_the_dopant": {"fermi_level_below_the_valence_edge_eV": 0.177, "fermi_level_below_the_conduction_edge_eV": 0.716, "optical_mass_in_electron_masses": 0.301, "unscreened_plasma_energy_eV": 1.25}, "undoped_in_a_uniform_background": {"gap_change_eV": 0.004, "fermi_level_below_the_valence_edge_eV": 0.214, "absorption_edge's_rise_eV": 0.396, "optical_mass_in_electron_masses": 0.261, "unscreened_plasma_energy_eV": 1.34}, "undoped_with_rigid_bands": {"fermi_level_below_the_valence_edge_eV": 0.214, "absorption_edge's_rise_eV": 0.398, "optical_mass_in_electron_masses": 0.26, "unscreened_plasma_energy_eV": 1.35, "states_at_the_fermi_level_per_eV_cm3": 2.6e+21}, "rigid_bands'_change_with_spin_orbit_coupling": {"fermi_level's_depth_eV": 0.088, "optical_mass_percent": 20}}, "band_at_the_fermi_surface": {"slope_over_the_undoped_band's": 0.87, "at_each_pair_of_k_points": [0.86, 0.86, 0.86, 0.87], "with_only_the_seven_nearest_put_down_to_the_array": 0.87, "with_the_array's_own_slowing": 0.85, "weight_kept_percent": 91, "on_the_dopant_percent": 6.3, "mostly_in_its_shell": "d", "on_the_replaced_atom_when_undoped_percent": 0.8}, "scattering_potential_for_holes_eV_ang3": 56.0, "dopant's_own_levels": [{"shell": "d", "lies": "in the valence band", "spin": "majority", "mean_eV": -0.56, "range_eV": [-0.72, -0.43], "filled_percent": 100, "on_the_dopant_percent": 59}, {"shell": "d", "lies": "in the conduction band", "spin": "majority", "mean_eV": 0.99, "range_eV": [0.74, 1.19], "filled_percent": 0, "on_the_dopant_percent": 42}], "energies_looked_at_eV": [-1.2, 2.0], "notes": ["It's given no absorption edge with the dopant, since the conduction band wasn't followed at that transition's k-point.", "In this method the undoped conduction band has another state 0.06 eV further into the gap than the edge that is followed, and so a narrower gap than is given."]}, "TASK, a meta-GGA made for band gaps": {"k_mesh": "5×5×5, through Γ", "spin": "It was started with a moment, and the array's moments are all parallel. An edge's level is the two spins' mean.", "outcome": "Each dopant gives 1 free hole to the host's valence band, or 3.4×10²⁰ cm⁻³.", "moment_bohr_magnetons": {"cell": 2.35, "in_the_dopant's_sphere": 2.35, "in_its_neighbours'": -0.26}, "undoped_gap_eV": 0.785, "gap_change_eV": 0.08, "conduction_edge": {"shift_eV": 0.043, "weight_kept_percent": 94, "on_the_dopant_percent": 0.2, "split_in_the_majority_spin_between": [{"shift_eV": 0.026, "weight_percent": 72}, {"shift_eV": 0.117, "weight_percent": 17}], "minority_spin_over_majority_eV": 0.007}, "valence_edge": {"shift_eV": -0.038, "weight_kept_percent": 90, "on_the_dopant_percent": 4.6, "minority_spin_over_majority_eV": 0.098}, "next_valleys": [{"band": "conduction", "at": "Γ", "from_the_edge_when_undoped_eV": -0.077, "change_eV": 0.007}, {"band": "conduction", "at": "0.81 of the way from Γ to X", "from_the_edge_when_undoped_eV": 0.439, "change_eV": -0.001}], "free_holes": {"with_the_dopant": {"fermi_level_below_the_valence_edge_eV": 0.194, "fermi_level_below_the_conduction_edge_eV": 1.059, "optical_mass_in_electron_masses": 0.284, "unscreened_plasma_energy_eV": 1.29}, "undoped_in_a_uniform_background": {"gap_change_eV": 0.004, "fermi_level_below_the_valence_edge_eV": 0.235, "absorption_edge's_rise_eV": 0.423, "optical_mass_in_electron_masses": 0.244, "unscreened_plasma_energy_eV": 1.39}, "undoped_with_rigid_bands": {"fermi_level_below_the_valence_edge_eV": 0.235, "absorption_edge's_rise_eV": 0.424, "optical_mass_in_electron_masses": 0.243, "unscreened_plasma_energy_eV": 1.39, "states_at_the_fermi_level_per_eV_cm3": 2.3e+21}}, "band_at_the_fermi_surface": {"slope_over_the_undoped_band's": 0.86, "at_each_pair_of_k_points": [0.86, 0.86, 0.86, 0.87], "with_only_the_seven_nearest_put_down_to_the_array": 0.86, "with_the_array's_own_slowing": 0.83, "weight_kept_percent": 89, "on_the_dopant_percent": 5.9, "mostly_in_its_shell": "d", "on_the_replaced_atom_when_undoped_percent": 0.8}, "scattering_potential_for_holes_eV_ang3": 65.0, "dopant's_own_levels": [{"shell": "d", "lies": "in the valence band", "spin": "majority", "mean_eV": -0.62, "range_eV": [-0.81, -0.48], "filled_percent": 100, "on_the_dopant_percent": 60}, {"shell": "d", "lies": "in the conduction band", "spin": "majority", "mean_eV": 1.13, "range_eV": [0.81, 1.43], "filled_percent": 0, "on_the_dopant_percent": 50}], "energies_looked_at_eV": [-1.3, 2.4], "notes": ["It's given no absorption edge with the dopant, since the conduction band wasn't followed at that transition's k-point.", "In this method the undoped conduction band has another state 0.08 eV further into the gap than the edge that is followed, and so a narrower gap than is given."]}, "LAK, a meta-GGA made for gaps and bonding": {"k_mesh": "5×5×5, through Γ", "spin": "It was started with a moment, and the array's moments are all parallel. An edge's level is the two spins' mean.", "outcome": "Each dopant gives 1 free hole to the host's valence band, or 3.4×10²⁰ cm⁻³.", "moment_bohr_magnetons": {"cell": 2.21, "in_the_dopant's_sphere": 2.02, "in_its_neighbours'": -0.18}, "undoped_gap_eV": 0.754, "gap_change_eV": 0.074, "conduction_edge": {"shift_eV": 0.04, "weight_kept_percent": 94, "on_the_dopant_percent": 0.2, "split_in_the_minority_spin_between": [{"shift_eV": 0.029, "weight_percent": 83}, {"shift_eV": 0.137, "weight_percent": 11}], "minority_spin_over_majority_eV": 0.005}, "valence_edge": {"shift_eV": -0.034, "weight_kept_percent": 93, "on_the_dopant_percent": 4.9, "minority_spin_over_majority_eV": 0.052}, "next_valleys": [{"band": "conduction", "at": "Γ", "from_the_edge_when_undoped_eV": 0.032, "change_eV": -0.002}, {"band": "conduction", "at": "0.81 of the way from Γ to X", "from_the_edge_when_undoped_eV": 0.3, "change_eV": null}], "free_holes": {"with_the_dopant": {"fermi_level_below_the_valence_edge_eV": 0.175, "fermi_level_below_the_conduction_edge_eV": 1.003, "optical_mass_in_electron_masses": 0.314, "unscreened_plasma_energy_eV": 1.22}, "undoped_in_a_uniform_background": {"gap_change_eV": 0.002, "fermi_level_below_the_valence_edge_eV": 0.208, "absorption_edge's_rise_eV": 0.371, "optical_mass_in_electron_masses": 0.273, "unscreened_plasma_energy_eV": 1.31}, "undoped_with_rigid_bands": {"fermi_level_below_the_valence_edge_eV": 0.209, "absorption_edge's_rise_eV": 0.375, "optical_mass_in_electron_masses": 0.272, "unscreened_plasma_energy_eV": 1.32, "states_at_the_fermi_level_per_eV_cm3": 2.6e+21}}, "band_at_the_fermi_surface": {"slope_over_the_undoped_band's": 0.87, "at_each_pair_of_k_points": [0.87, 0.87, 0.87, 0.88], "with_only_the_seven_nearest_put_down_to_the_array": 0.87, "with_the_array's_own_slowing": 0.86, "weight_kept_percent": 91, "on_the_dopant_percent": 6.2, "mostly_in_its_shell": "d", "on_the_replaced_atom_when_undoped_percent": 0.8}, "scattering_potential_for_holes_eV_ang3": 48.0, "dopant's_own_levels": [{"shell": "d", "lies": "in the valence band", "spin": "majority", "mean_eV": -0.66, "range_eV": [-0.97, -0.47], "filled_percent": 100, "on_the_dopant_percent": 47}, {"shell": "d", "lies": "in the conduction band", "spin": "majority", "mean_eV": 1.21, "range_eV": [0.97, 1.39], "filled_percent": 0, "on_the_dopant_percent": 45}], "energies_looked_at_eV": [-1.2, 2.3], "notes": ["It's given no absorption edge with the dopant, since the conduction band wasn't followed at that transition's k-point."]}, "no_result": {"HSE06": "It wasn't run in this cell."}, "agreement": "The methods agree on the number of free carriers. At the undoped lattice the gap widens in r²SCAN, TASK and LAK. Against the rigid bands', the optical mass rises in r²SCAN, TASK and LAK."}, "run_times": ["PBEsol relaxation of a doped cell in VASP, 6 runs (64 atoms): 557 to 1,809 s each on 8 vCPUs (AMD EPYC).", "r²SCAN relaxation of a doped cell in VASP, 2 runs (64 atoms): 492 to 823 s each on 16 vCPUs (AMD EPYC, Intel Xeon).", "r²SCAN relaxation of a doped cell in VASP, 2 runs (64 to 128 atoms): 748 to 1,585 s each on 32 vCPUs (Intel Xeon).", "r²SCAN stress of the doped cell in VASP (128 atoms): 3,425 s on 32 vCPUs (Intel Xeon).", "r²SCAN stress of the undoped cell in VASP (128 atoms): 1,614 s on 32 vCPUs (Intel Xeon).", "r²SCAN bands of the doped cell in VASP (128 atoms): 3,057 s on 32 vCPUs (AMD EPYC).", "r²SCAN bands of the undoped cell in VASP (128 atoms): 1,005 s on 32 vCPUs (Intel Xeon).", "r²SCAN bands of the undoped cell with carriers in a uniform background in VASP (128 atoms): 1,754 s on 32 vCPUs (AMD EPYC).", "TASK bands of the doped cell in VASP (128 atoms): 3,035 s on 32 vCPUs (AMD EPYC).", "TASK bands of the undoped cell in VASP (128 atoms): 1,627 s on 32 vCPUs (AMD EPYC).", "TASK bands of the undoped cell with carriers in a uniform background in VASP (128 atoms): 1,844 s on 32 vCPUs (Intel Xeon).", "LAK bands of the doped cell in VASP (128 atoms): 2,964 s on 32 vCPUs (Intel Xeon).", "LAK bands of the undoped cell in VASP (128 atoms): 2,562 s on 32 vCPUs (AMD EPYC).", "LAK bands of the undoped cell with carriers in a uniform background in VASP (128 atoms): 1,903 s on 32 vCPUs (AMD EPYC)."]}